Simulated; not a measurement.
{"formula": "LiCr5Te8", "space_group": "F-43m", "property": "plasma frequency and Fermi velocity", "method": {"name": "r²SCAN+rVV10", "program": "The DFT code and BoltzTraP2 26.3.1", "known_error": "In our tests on 28 metals, its plasma frequencies missed the measured ones by 13% in the median and were mostly too high, most of all in the magnets Fe and FeSn, at 1.7 and 2.6 times the measured."}, "notes": ["BoltzTraP2 interpolated the bands from 29 irreducible k-points. The sums over the Fermi surface are at 300 K, without spin–orbit coupling. The plasma frequency is Drude's, unscreened. All electrons are taken to have one mean free path λ, which isn't calculated. Correlations that make electrons heavier are left out.", "These are the figures of the magnetic order that is given, and can change much with that order.", "The remaining notes are on the crystal's structure and ground state.", "r²SCAN+rVV10 can give a metal moments that are too large, or that the real one lacks, and can choose the wrong order.", "r²SCAN's large moments on Cr made several metals' volumes over 5% too large in our tests."], "caution": "The crystal's structure or ground state is in some doubt; see the notes after the results.", "values": {"plasma_frequency_eV": 1.28, "rms_fermi_velocity_1e5_m_per_s": 3.07, "resistivity_times_mean_free_path_1e-16_ohm_m2": 111, "spin_polarisation_of_current_percent": 100}, "structure": {"cell": {"a": 11.381}, "sites": [["Li", "4a", 0, 0, 0], ["Cr", "4c", 0.25, 0.25, 0.25], ["Cr", "16e", 0.6273, 0.6273, 0.6273], ["Te", "16e", 0.3838, 0.3838, 0.3838], ["Te", "16e", 0.865, 0.865, 0.865]], "relaxed_in": "r²SCAN+rVV10", "starting_structure": "a calculated one from the Alexandria database"}, "ground_state": {"method": "r²SCAN+rVV10", "program": "dft", "energy_above_hull_meV_per_atom": 46, "magnetic_order": "ferromagnetic"}, "notes_on_the_results": {"notes": ["The mean plasma frequency is 1.27 eV for the majority spin and 0.05 eV for the minority spin, which add in squares. In these sums the two spins have 0.17 and 0.00 states per eV and atom. With one relaxation time, the current's spin polarisation is 100%, in favour of the majority spin.", "The remaining notes are on the crystal's structure and ground state.", "Learned potentials relaxed some other structures of this formula and put them higher, and DFT didn't calculate them, so one may still be lower.", "The Cr ions lie on a symmetry axis and, by a rough count from the net moment, may have their d level partly filled, and no run started from a Jahn–Teller distortion that alternates from ion to ion. So r²SCAN+rVV10 could have missed a gap that needs such a distortion, or an order of the orbitals or charges."]}, "run_times": {"this_property": ["r²SCAN+rVV10 single point with band energies, 3 runs (14 atoms, 6×6×6 k-mesh, spin-polarised): from 40 s (bands at 16 k-points) to 3.7 min (bands at 320 k-points) on 16 vCPUs (Intel Xeon), summing to 5.1 min.", "BoltzTraP2, band interpolation and Boltzmann transport, 2 runs (14 atoms, 8 bands): 3 s (16 irreducible k-points) and 3 s (29 irreducible k-points) on 4 vCPUs (AMD EPYC).", "Together these used 83 vCPU-minutes."]}}